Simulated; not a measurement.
{"reaction": "PbH4 → PbH2 + H2", "what": "Reductive elimination of H–H from lead tetrahydride, in the gas", "about": "Each species is calculated as one uncharged molecule in vacuum, in its lowest form found, whatever its form in a real solid, liquid or vapour. Molecules are chosen to fill series, and some have never been made.", "series": ["Reductive elimination of H–H from MH4, in the gas"], "method": {"program": "The DFT code, in Gaussian basis sets, with all electrons and scalar relativity (X2C).", "structures": "Shapes, conformers and spins were searched with the learned potential OrbMol-v2. The lowest few of each spin were then relaxed in PBE0-D3(BJ), which also gave the harmonic vibrations. That used x2c-TZVPPall on C and H, and the energies' basis on other atoms.", "energies": "Single points on those structures, each with a search for lower electronic states, in x2c-TZVPPall (quadruple zeta from K on) with added diffuse functions, and with no counterpoise correction. Open shells are unrestricted, and so is a singlet where that lowers it. Each species has the spin that is lowest in ωB97M-V, which is the main method. ωB97M(2) is a double hybrid.", "CCSD(T)": "On restricted Hartree–Fock orbitals, in x2c-TZVPPall, plus MP2's change on going to x2c-QZVPPall with added diffuse functions. Hf to Hg instead have cc-pwCVTZ-PP and cc-pwCVQZ-PP, with core potentials. The valence is correlated, with any shells just under it, and the rest is frozen. It isn't extrapolated to a complete basis.", "thermal_terms": "An ideal gas at 1 bar, of rigid rotors with PBE0-D3(BJ)'s unscaled harmonic vibrations. The entropy of modes under about 100 cm⁻¹ is damped by Grimme's formula. Only one conformer counts, so entropies and free energies of floppy molecules are rough. All the methods share these terms, and the spin–orbit shift.", "charges_and_bond_orders": "Intrinsic charges and spin populations come from the DFT code's own form of intrinsic atomic orbitals, and bond orders are Wiberg–Mayer indices in similar orbitals.", "spin_orbit_coupling": "Its shift is that of self-consistent two-component PBE0, in a triple-zeta basis with spin–orbit core potentials on heavy atoms. A light degenerate radical has its first-order lowering instead, and a free F, Cl or Br atom has its hydride's shift plus that lowering (an atom's from the DFT code's built-in PBE atom)."}, "check_against_measurements": "This reaction counts as unchecked, as the check had too few cases like it. On 16 measured enthalpies of reductive elimination (of H2, CH4, SiH4 or a halogen, mostly from groups 13 and 14), ωB97M-V is off by a mean of 11 kJ/mol (3.7%), and passes the marks that were set beforehand.", "check_of_the_search": "Of 139 random reactions that were searched again, with 2.5 times the effort and other random starts, 0 of 263 species and 2 of 32 saddles came out over 4 kJ/mol lower. The largest fall in a barrier was 41 kJ/mol (13%). The reaction enthalpies moved by a mean of 0.1 kJ/mol (0.04%). That leaves out 1 whose repeat hadn't ended.", "products_less_reactants": {"enthalpy_at_298_K_kJ_per_mol": {"ωB97M-V": -13.3, "PBE0-D3(BJ)": -10.6, "r²SCAN-D4": -15.2, "ωB97M(2)": -14.2, "CCSD(T)": -22.1}, "agreement": "The 5 values agree on its sign. They span 11 kJ/mol, or 87% of ωB97M-V's.", "its_parts_kJ_per_mol": {"ωB97M-V electronic energy": 0.1, "spin–orbit shift": -6.3, "PBE0-D3(BJ) zero-point energy": -14.2, "heating to 298 K": 7.2}, "PBE0-D3(BJ)_entropy_at_298_K_J_per_mol_K": 130, "ωB97M-V_Gibbs_energy_at_1_bar_kJ_per_mol": {"298 K": -52, "500 K": -79, "700 K": -106}, "D3(BJ)_dispersion's_part_of_PBE0's_value_kJ_per_mol": 2.2}, "barrier": {"path": "One step, in the reactant's spin, in which a hydrogen moves from the centre to the ligand, which leaves. No other mechanism was searched, and one may be faster.", "search": "It's the lowest found in 16 tries with the learned potential OrbMol-v2, refined in PBE0-D3(BJ). It was followed downhill to both sides in PBE0-D3(BJ) too.", "check_against_measurements": "This reaction counts as unchecked, as the check had too few cases like it. A check on 9 measured activation energies (of β-hydride elimination from alkyls of B, Al and Ga, and of the decay of SiH4, Si2H6 and GeH4) missed its marks, as only 5 gave a saddle in PBE0. With ωB97M-V added for such saddles, 9 of the same cases give one, and ωB97M-V is off by a mean of 10 kJ/mol (6.3%), and most on Si2H6, whose saddle lies under its products. Its changes between like molecules are 83% off, and too few are clear for a verdict.", "from_the_separate_reactants_to_the_saddle_without_tunnelling": {"enthalpy_at_298_K_kJ_per_mol": {"ωB97M-V": 174.7, "PBE0-D3(BJ)": 160.6, "r²SCAN-D4": 150.6, "ωB97M(2)": 176.4, "CCSD(T)": 160.4}, "agreement": "The 5 values agree on its sign. They span 26 kJ/mol, or 15% of ωB97M-V's.", "its_parts_kJ_per_mol": {"ωB97M-V electronic energy": 183.2, "spin–orbit shift": 0.5, "PBE0-D3(BJ) zero-point energy": -9.1, "heating to 298 K": 0.1}, "PBE0-D3(BJ)_entropy_at_298_K_J_per_mol_K": 22, "ωB97M-V_Gibbs_energy_at_1_bar_kJ_per_mol": {"298 K": 168, "500 K": 164, "700 K": 160}, "D3(BJ)_dispersion's_part_of_PBE0's_value_kJ_per_mol": -0.1}, "saddle_in_PBE0-D3(BJ)": {"imaginary_wavenumber_cm⁻¹": 1194, "breaking": [{"bond": "Pb–H", "length_Å": 1.758, "order": 0.79}, {"bond": "Pb–H", "length_Å": 1.954, "order": 0.84}], "forming": [{"bond": "H–H", "length_Å": 1.527, "order": 0.13}], "moving_hydrogen's_intrinsic_charge_e": 0.03, "centre's_intrinsic_charge_e": 0.16, "atoms_Å": "Pb 0.000 0.000 0.000; H -0.431 0.577 -1.596; H -1.329 -0.854 0.772; H 1.471 -0.950 -0.008; H -0.934 -1.652 -0.468"}}, "rates": {"method": "Transition-state theory for this one path, with no tunnelling or recrossing. It's capped where the step or its reverse would outrun the collisions of hard spheres 5 Å across. It's the forward rate alone, in the high-pressure limit, so a small molecule at a reactor's pressure can be far slower, and a surface far faster. The rates aren't checked against measurements, and an error of 10 kJ/mol changes one 8-fold at 300 °C. The methods share their entropies, whose error can be tenfold too, and isn't in the spread.", "200 °C": {"log10_of_the_rate_per_s": {"ωB97M-V": -5.2, "PBE0-D3(BJ)": -3.6, "r²SCAN-D4": -2.5, "ωB97M(2)": -5.3, "CCSD(T)": -3.6}, "spread_across_methods_in_powers_of_ten": 2.8, "in_ωB97M-V": {"set_by": "the saddle", "ΔH_kJ_per_mol": 174, "log10_of_the_prefactor_of_exp(−ΔH/RT)_per_s": 14.1}}, "300 °C": {"log10_of_the_rate_per_s": {"ωB97M-V": -1.7, "PBE0-D3(BJ)": -0.4, "r²SCAN-D4": 0.5, "ωB97M(2)": -1.9, "CCSD(T)": -0.4}, "spread_across_methods_in_powers_of_ten": 2.3, "in_ωB97M-V": {"set_by": "the saddle", "ΔH_kJ_per_mol": 174, "log10_of_the_prefactor_of_exp(−ΔH/RT)_per_s": 14.1}}, "400 °C": {"log10_of_the_rate_per_s": {"ωB97M-V": 0.7, "PBE0-D3(BJ)": 1.8, "r²SCAN-D4": 2.6, "ωB97M(2)": 0.6, "CCSD(T)": 1.8}, "spread_across_methods_in_powers_of_ten": 2.0, "in_ωB97M-V": {"set_by": "the saddle", "ΔH_kJ_per_mol": 174, "log10_of_the_prefactor_of_exp(−ΔH/RT)_per_s": 14.2}}}, "species": [{"species": "PbH4", "name": "lead tetrahydride", "formula": "H4Pb", "spin": "singlet", "starts_relaxed": {"by the learned potential": 16, "by DFT, until clearly higher": 3}, "in_PBE0-D3(BJ)": {"bonds_to_the_centre": [{"ligand": "H", "count": 4, "distances_Å": {"Pb–H": 1.747}, "bond_order": 0.95, "relaxed_force_constant_N_per_m": 202, "ligand's_intrinsic_charge_e": -0.11}], "angles_degrees": {"H–Pb–H": [109, 110]}, "centre's_charge_e": {"intrinsic": 0.43, "Bader": 0.98}, "dipole_moment_D": 0.01, "highest_filled_level_eV": -8.91, "orbital_gap_eV": 8.1, "zero_point_energy_kJ_per_mol": 64.3, "entropy_at_298_K_J_per_mol_K": 238, "strongest_harmonic_infrared_bands_[cm⁻¹,km/mol]": [[616, 394], [1884, 667]], "atoms_Å": "Pb 0.000 0.000 0.000; H -0.170 1.309 -1.144; H -0.905 0.370 1.447; H 1.686 -0.207 0.405; H -0.613 -1.476 -0.705"}}, {"species": "PbH2", "name": "lead dihydride", "formula": "H2Pb", "spin": "singlet", "spins_tried": ["singlet", "triplet"], "starts_relaxed": {"by the learned potential": 18, "by DFT, until clearly higher": 6}, "in_PBE0-D3(BJ)": {"bonds_to_the_centre": [{"ligand": "H", "count": 2, "distances_Å": {"Pb–H": 1.84}, "bond_order": 0.97, "relaxed_force_constant_N_per_m": 156, "ligand's_intrinsic_charge_e": -0.16}], "angles_degrees": {"H–Pb–H": [90]}, "centre's_charge_e": {"intrinsic": 0.32, "Bader": 0.74}, "dipole_moment_D": 1.43, "highest_filled_level_eV": -6.73, "orbital_gap_eV": 3.89, "zero_point_energy_kJ_per_mol": 23.8, "entropy_at_298_K_J_per_mol_K": 238, "strongest_harmonic_infrared_bands_[cm⁻¹,km/mol]": [[729, 49], [1623, 1054]], "atoms_Å": "Pb 0.000 0.000 0.000; H -1.639 -0.813 0.198; H 0.548 -1.363 -1.108"}}, {"species": "H2", "name": "hydrogen", "formula": "H2", "smiles": "[H][H]", "spin": "singlet"}], "run_times": ["search over shapes, conformers and spins, with the learned potential OrbMol-v2, 3 runs (2 to 5 atoms): 10 to 14 s each on 4 vCPUs (AMD EPYC, Intel Xeon).", "PBE0-D3(BJ) relaxations and vibrations, in the DFT code, 3 runs (2 to 5 atoms): 3 to 125 s each on 4 vCPUs (AMD EPYC).", "single points in four functionals, with PBE0's charges and bond orders, in the DFT code, 4 runs (2 to 5 atoms): 10 to 49 s each on 4 vCPUs (AMD EPYC).", "PBE0 single points without and with spin–orbit coupling, in the DFT code, 4 runs (2 to 5 atoms): 3 to 9 s each on 4 vCPUs (AMD EPYC).", "CCSD(T) in a triple-zeta basis, and MP2 in a quadruple-zeta one, in the DFT code, 2 runs (5 atoms): 10 to 13 s each on 8 vCPUs (AMD EPYC, Intel Xeon).", "CCSD(T) in a triple-zeta basis, and MP2 in a quadruple-zeta one, in the DFT code, 2 runs (2 to 3 atoms): 3 to 10 s each on 4 vCPUs (AMD EPYC).", "search for the saddle point, with the learned potential OrbMol-v2 (5 atoms): 52 s on 4 vCPUs (AMD EPYC).", "PBE0-D3(BJ) saddle search and vibrations, in the DFT code (5 atoms): 166 s on 4 vCPUs (AMD EPYC)."]}